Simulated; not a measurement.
{"formula": "GaAlAs2", "space_group": "R3m", "property": "point defect", "of": {"defect": "Si on Al's site"}, "method": {"name": "HSE06 supercell at one k-point, with the atoms held where r²SCAN left them after a search in PBEsol, and corrected for its size", "program": "VASP 6.6.1, with our DFT code for the band gap and the permittivities, and pydefect 0.10.1 for the correction", "known_error": "Twenty donors' levels were 0.13 eV from measured ones on average, but the eight deeper than 0.1 eV were 0.3 off and the worst 1.2."}, "notes": ["Charges from +1 to −3 were calculated, in a supercell of 48 atoms whose images lie 10.6 Å apart. There, at one mean-value k-point, away from Γ, VASP relaxed 17 defect structures with PBEsol, and then, with r²SCAN, the best at each charge that the defect held. A relaxation stops, often at its first step in the second functional, once it is predicted to gain under 4 meV more in the first or 8 meV in the second, and that gain is counted. One that runs out of steps may have up to 50 meV left. The size correction (after Kumagai and Oba) uses a static permittivity of 11.7 to 11.8 by axis.", "Only the nearest neighbours are listed, so longer bonds may be left out.", "A shallow level's depth isn't the hybrid's own, since the model takes its mass and permittivity from the study in r²SCAN.", "The remaining notes are on the crystal's structure and ground state.", "The gap in r²SCAN is typically 20 to 30% too narrow, by our tests."], "values": {"host_band_gap_eV": 1.72, "stable_charges": [1, 0], "transition_levels": [{"charges": "+1/0", "above_valence_band_eV": 1.7, "below_conduction_band_eV": 0.01, "kind": "shallow donor"}]}, "structure": {"cell": {"a": 4.012, "c": 19.652}, "sites": [["Ga", "3a", 0, 0, 0], ["Al", "3a", 0, 0, 0.4995], ["As", "3a", 0, 0, 0.125], ["As", "3a", 0, 0, 0.6247]], "relaxed_in": "r²SCAN", "starting_structure": "a calculated one from the Materials Project"}, "ground_state": {"method": "r²SCAN", "program": "our DFT code", "energy_above_hull_meV_per_atom": 3, "magnetic_order": "none"}, "notes_on_the_results": {"notes": ["VASP then ran HSE06 on three of the defect's structures and on the perfect cell, with the atoms held. Those are the states that were stable in r²SCAN or might become so, and the hybrid hasn't tested any other charge. The valence-band top is the perfect cell's highest level, moved by r²SCAN's step from its k-point to the true top, and the gap of 1.7 eV is HSE06's by our DFT code.", "As the Fermi level rises through the gap, the defect's charge goes from +1 to 0. (+1/0) is shallow: no deeper state of its electron was found, and a hydrogen-like model with a calculated band mass of 0.11 free-electron masses binds it by roughly 0.011 eV. No negative state was found to be stable in the gap (though the crossing (+1/−1) lies only 0.29 eV inside the conduction band).", "Counting from the valence-band top, the study from r²SCAN's energies, in the same gap, has (+1/0) shallow, about 0.011 eV from the conduction-band bottom by a hydrogen-like model.", "At a charge of +1, it has 4 As at 2.40 Å, where Al had 4 As at 2.45 Å."]}, "run_times": {"this_property": ["Our DFT code, r²SCAN single point (4 atoms, 108 k-points): 4 s on 4 vCPUs (AMD EPYC).", "Our DFT code, HSE06 single point with band energies (4 atoms, 196 k-points, bands at 1 k-point): 27 s on 16 vCPUs (AMD EPYC).", "Our DFT code, r²SCAN single point with band energies (4 atoms, 196 k-points, bands at 4 k-points): 8 s on 4 vCPUs (AMD EPYC).", "Our DFT code, r²SCAN DFPT Γ-point phonons, permittivity and Born charges with their ground state (4 atoms, 256 k-points, 864-point k-mesh for the density and further k-points of its own for the field's response): 47 s on 4 vCPUs (AMD EPYC 9R45).", "pydefect, finite-size charge corrections, 20 runs: 1 to 3 s each on 4 vCPUs, summing to 43 s.", "Its runs, timed or not, include those on the perfect crystal, and the semilocal search for the defect's structures."]}}